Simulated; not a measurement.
{"material": "P6₃/mmc Co(10-10) on Fm-3m PaAs(100)", "family": "joints between two conductors", "design": {"substrate": "PaAs", "film": "Co", "fit": 1}, "method": "Our DFT code. r²SCAN+rVV10 with PAW at 480 eV and a dipole correction, on two stoichiometric slabs that meet at one interface, in vacuum. Each slab is about 12 Å thick. The learned potential PET-MAD, with D3, thins the strained film, relaxes each slab's far face, and searches the placings of a few stored endings. It moves a magnetic metal, and some other magnets, only as a whole, and those thin as a usual metal does. For up to three pairs of endings, DFT then relaxes up to 6 Å on each side of the interface, with the rest of the film rigid, and the same atoms of each slab alone. The values are those of the pair with the highest work of separation less the cost of its two cuts, which is the potential's less what the bare slabs gain in DFT. The crystals were relaxed once beforehand in VASP's r²SCAN+rVV10, and PET-MAD ranked their faces.", "check_against_measurements": {"summary": "The works were compared with published values for 30 pairs. The 6 pairs of solid elements, whose values rest on estimated surface energies, were 0.27 J/m² off (root mean square), but the 24 of a metal on a carbide, nitride or boride, mostly measured as liquid drops and then raised by 28% (the median by which the solid metals' calculated surface energies exceed their liquids' measured surface tensions), were 1.3 J/m² too high on average, and their differences hardly beat predicting none (1.15 against 1.26 J/m²). The work functions of 41 faces, nearly all of elements, were 0.31 eV off, and 0.11 eV too low on average. Works between other compounds, and the distance, are unchecked. About a fifth of the library was added after this comparison: most of its magnets, ordered alloys and semimetals, every crystal of over 24 atoms, and those with Pr, Nd or a noble gas.", "properties": {"work of separation": {"bar": "missed, with an error in a change of 1.18 J/m², against a bar of 0.45 and 1.44 for predicting no change", "least_change_taken_as_resolved": "1.45 J/m²"}, "contact potential": {"bar": "missed, with an error in a change of 0.41 eV, against a bar of 0.30 and 0.82 for predicting no change", "least_change_taken_as_resolved": "0.45 eV"}}}, "no_result": "The electrons did not reach self-consistency.", "run_times": ["structure search with the learned potential PET-MAD and D3 (84 atoms): 94 s on 16 vCPUs (AMD EPYC).", "a step, with no result: 8,235 s on 16 vCPUs (Intel Xeon).", "r²SCAN+rVV10 relaxation of a slab in our DFT code (60 atoms): 60 s on 16 vCPUs (Intel Xeon).", "r²SCAN+rVV10 relaxation of a slab in our DFT code (24 atoms): 298 s on 16 vCPUs (Intel Xeon).", "r²SCAN+rVV10 single point of a slab in our DFT code (60 atoms): 72 s on 16 vCPUs (AMD EPYC).", "r²SCAN+rVV10 single point of a slab in our DFT code (24 atoms): 202 s on 16 vCPUs (Intel Xeon)."]}